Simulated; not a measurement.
{"formula": "Sc4Ru5Ga", "space_group": "P4/mmm", "property": "Bader charges", "method": {"name": "r²SCAN, with Bader's analysis of the density", "program": "our DFT code", "known_error": "In our tests on over 100 crystals, our DFT code's and VASP's mean charges of an element differed by 0.01 e in the median, and by about 0.3 e at most, in perchlorates, where our DFT code's match a calculation with all the electrons."}, "notes": ["Sites are numbered by element in the order of the structure's list, and are given only where an element's atoms differ by 0.05 e or more.", "A Bader charge is not an oxidation state: in a salt it's usually smaller, and in an alloy it also counts how the atoms share the space.", "Our own script averages the atoms' charges, and gives any maximum of the density on a bond between two like atoms of a non-metal or metalloid to those atoms.", "Electrons between the atoms, as in an electride, count as an atom's unless the density has a maximum there."], "structure": {"cell": {"a": 3.174, "c": 15.623}, "sites": [["Sc", "2g", 0, 0, 0.1026], ["Sc", "2g", 0, 0, 0.3079], ["Ru", "1c", 0.5, 0.5, 0], ["Ru", "2h", 0.5, 0.5, 0.2053], ["Ru", "2h", 0.5, 0.5, 0.4118], ["Ga", "1b", 0, 0, 0.5]], "relaxed_in": "r²SCAN", "starting_structure": "a calculated one from the Alexandria database"}, "values": {"mean_charges_e": {"Sc": 1.48, "Ru": -1.26, "Ga": 0.36}, "charges_of_unlike_sites_e": {"Ru1": -1.48, "Ru2": -1.47, "Ru3": -0.94}, "mean_basin_volumes_Å3": {"Sc": 9.9, "Ru": 21.1, "Ga": 12.1}}, "ground_state": {"method": "r²SCAN", "program": "our DFT code", "energy_above_hull_meV_per_atom": 31, "magnetic_order": "none"}, "run_times": {"this_property": ["Our DFT code, r²SCAN single point with Bader charges (10 atoms, 576 k-points): 30 s on 4 vCPUs (AMD EPYC)."]}}